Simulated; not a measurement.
{"formula": "Hg3TeSe2", "space_group": "Cc", "property": "a calculation that gave no result", "of": {"calculation": "the study of a defect", "settings": {"put": "vacancy", "on": "Te", "light": true}}, "method": {"name": "the study of a defect, for the crystal as relaxed in r²SCAN+rVV10", "program": "dft"}, "caution": "The crystal's structure or ground state is in some doubt; see the notes after the results.", "structure": {"cell": {"a": 7.675, "b": 13.309, "c": 7.677, "beta": 109.43}, "sites": [["Hg", "4a", 0, 0.0819, 0], ["Hg", "4a", 0.0135, 0.2422, 0.5057], ["Hg", "4a", 0.0156, 0.4063, 0.0232], ["Te", "4a", 0.3869, 0.0848, 0.1356], ["Se", "4a", 0.3833, 0.2556, 0.6355], ["Se", "4a", 0.3836, 0.4178, 0.1322]], "relaxed_in": "r²SCAN+rVV10", "starting_structure": "a calculated one from the Alexandria database"}, "ground_state": {"method": "r²SCAN+rVV10", "program": "dft", "energy_above_hull_meV_per_atom": 21, "magnetic_order": "none"}, "notes_on_the_results": {"notes": ["The crystal has no gap in HSE06, so its defects have no levels.", "The remaining notes are on the crystal's structure and ground state.", "The ground state's bands, in r²SCAN+rVV10, touch or overlap only slightly, and that functional can close a real gap."]}, "run_times": {"this_calculation": ["r²SCAN single point (12 atoms, 3×3×3 k-mesh): 11 s on 4 vCPUs (Intel Xeon 6975P-C).", "r²SCAN single point (12 atoms, 294 k-points): 34 s on 16 vCPUs (AMD EPYC).", "r²SCAN single point with band energies, 3 runs (12 atoms, 5×5×5 k-mesh): from 15 s (bands at 6 k-points) to 49 s (bands at 186 k-points) on 16 vCPUs (AMD EPYC), summing to 79 s.", "HSE06 single point with band energies (12 atoms, 36 k-points, bands at 1 k-point): 3.9 min on 16 vCPUs (AMD EPYC).", "Together these used 92 vCPU-minutes."]}}